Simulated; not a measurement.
{"formula": "NaInUCl6", "space_group": "P-31c", "property": "band gap", "method": {"name": "HSE06, without phonons or spin–orbit coupling", "program": "dft", "known_error": "We have no test on such magnets, and in our tests on four magnetic dioxides of actinides HSE06 missed the measured gap by 0.3 eV on average."}, "notes": ["The least direct gap is taken within one spin.", "Spin–orbit coupling, which is left out, splits a partly filled f shell, and may change this gap markedly.", "The remaining notes are on the crystal's structure and ground state.", "The ground state's moments on uranium are the spins alone, without the orbital moments that spin–orbit coupling brings. The real moments on uranium, and their order, may be quite different, or they may vanish.", "r²SCAN+U can choose the wrong magnetic order, or give one to a crystal that really has none."], "caution": "The crystal's structure or ground state is in some doubt; see the notes after the results.", "values": {"band_gap_eV": 2.74, "gap_type": "indirect", "valence_top_at": "Γ", "conduction_bottom_at": "M", "least_direct_gap_eV": 2.81, "least_direct_gap_at": "Γ", "band_gap_with_spin_orbit_eV": null, "sizes_of_the_largest_moments_within_atomic_spheres_μB": {"U": 1.88}}, "structure": {"cell": {"a": 7.091, "c": 13.426}, "sites": [["Na", "2c", "1/3", "2/3", 0.25], ["In", "2b", 0, 0, 0], ["U", "2d", "2/3", "1/3", 0.25], ["Cl", "12i", 0.0178, 0.3756, 0.6362]], "relaxed_in": "r²SCAN+U (U = 1 eV on uranium)", "starting_structure": "a calculated one from the Alexandria database"}, "ground_state": {"method": "r²SCAN+U", "program": "dft", "energy_above_hull_meV_per_atom": 58, "band_gap_eV": 1.5, "band_gap_with_spin_orbit_eV": 1.25, "magnetic_order": "ferromagnetic", "kind_of_order_is_decided_in_this_method": false}, "notes_on_the_results": {"notes": ["Both edges belong to the majority spin.", "HSE06 with spin–orbit coupling isn't set up here for magnets. The change that the coupling makes in r²SCAN+U would leave a gap of 2.50 eV, but what it does to this partly filled shell there needn't hold in HSE06.", "The remaining notes are on the crystal's structure and ground state.", "The magnetic order is undecided, since the lowest states are too close to rank with confidence. The spins lie 7.1 Å or more apart and hardly couple, so they would be paramagnetic at all but the lowest temperatures.", "The gap depends on the order: in r²SCAN+U and on the same k-points, another state, with opposed spins and no net moment, has a gap that is 0.11 eV wider."]}, "run_times": {"this_property": ["HSE06 single point with band energies (18 atoms, 18 k-points, bands at 3 k-points, spin-polarised): 5.9 min on 16 vCPUs (Intel Xeon).", "HSE06 single point with band energies (18 atoms, 18 k-points, bands at 3 k-points, spin-polarised): 3.5 min on 32 vCPUs (Intel Xeon).", "PBEsol+U single point, 2 runs (18 atoms, 2×2×2 k-mesh, spin-polarised): 25 to 33 s each on 4 vCPUs (Intel Xeon).", "PBEsol+U search for the lowest filling of the orbitals (18 atoms, 2×2×2 k-mesh, spin-polarised, light settings): 2.4 min on 4 vCPUs (Intel Xeon).", "Together these used 3.7 vCPU-hours."]}}